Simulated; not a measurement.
{"formula": "LuMn6Sn6", "space_group": "P6/mmm", "property": "orbital make-up of the electronic states", "method": {"name": "r²SCAN, with Löwdin's projections of the states", "program": "our DFT code", "known_error": "In our tests on 61 crystals, our DFT code and VASP agreed within 0.05 eV on a centre and 1 point on a share nine times in ten, but another choice of orbitals often changes a share by 10 to 60% of itself, and typically moves a centre by 0.1 eV, or by 0.3 for an early metal's d and 0.7 for a metal's p."}, "notes": ["Our DFT code projects the states on free atoms' orbitals, made orthogonal by Löwdin's method, and our own script averages over energy, so counts and shares are approximate.", "A shell's centre is the mean energy of the middle 80% of its filled states, over all its element's atoms, and its marks are the means around their 10% and 90% points. Its count includes its share of the bonds, so a formally empty shell has one too.", "Energies are from the Fermi level, and states are counted down to −12 eV, or −17 for Lu 5d, Sn 5s and Sn 5p. A shell may have gaps between its marks, so its centre is a mean and needn't be a level. Weight in a distant band can pull a mark far out, and the centre too.", "Densities of states are of both spins, and are converged to about 5%, except beside narrow peaks and in dips. Those at the Fermi level are averaged over about 0.1 eV, so beside a steep edge they take in its tail.", "The rest of the states lies in shells that aren't named, such as most elements' outer s, or in no orbital, as between the atoms. Most metals' empty p shells aren't projected on, so their neighbours' counts and shares take in part of that weight.", "The d shell of Lu is wide enough to take in part of the neighbours' states, so its weight in the filled states and at the Fermi level can be too high.", "r²SCAN puts Lu's filled 4f levels too high, so their centre is too shallow.", "These states are calculated without spin–orbit coupling, which would split Lu 4f and Sn 5p.", "The remaining notes are on the crystal's structure and ground state.", "r²SCAN puts grey tin, the reference for Sn, about 0.1 eV per atom too far below white tin, the metal (against the real difference in Mehl et al., arXiv:2010.07168). So a metal's formation energy can be about 0.1 eV too high for each Sn atom, as our fit to measured intermetallics also finds, with a wide scatter. That changes its energy above the hull only where elemental Sn is a competing phase.", "r²SCAN can give a metal moments that are too large, or that the real one lacks, and can choose the wrong order.", "r²SCAN's large moments on Mn made several metals' volumes over 5% too large in our tests."], "caution": "The crystal's structure or ground state is in some doubt; see the notes after the results.", "values": {"filled_shells": {"Lu 5d": {"electrons_per_atom": 2.4, "centre_eV": -2.78, "lower_mark_eV": -7.9, "upper_mark_eV": -0.4}, "Lu 4f": {"electrons_per_atom": 14.0, "centre_eV": -5.46, "lower_mark_eV": -5.5, "upper_mark_eV": -5.4}, "Mn 3d": {"electrons_per_atom": 5.7, "centre_eV": -2.75, "lower_mark_eV": -4.2, "upper_mark_eV": -0.8}, "Sn 5s": {"electrons_per_atom": 1.5, "centre_eV": -7.72, "lower_mark_eV": -10.2, "upper_mark_eV": -2.9}, "Sn 5p": {"electrons_per_atom": 3.0, "centre_eV": -3.31, "lower_mark_eV": -7.1, "upper_mark_eV": -0.8}}, "states_at_the_fermi_level_per_eV_per_atom": 0.51, "mean_states_per_eV_per_atom_in_ranges_from_the_fermi_level": {"−1.5 to 0 eV": 0.61, "−0.3 to 0 eV": 0.67, "0 to 0.3 eV": 0.56, "0 to 1.5 eV": 0.6}, "shares_at_the_fermi_level_percent": {"Mn 3d": 60, "Sn 5p": 23, "Lu 5d": 8, "Sn 5s": 2, "the rest": 8}, "states_at_the_fermi_level_per_eV_per_atom_of_its_element": {"Lu 5d": 0.52, "Lu 4f": 0.001, "Mn 3d": 0.66, "Sn 5s": 0.024, "Sn 5p": 0.25}}, "structure": {"cell": {"a": 5.612, "c": 9.073}, "sites": [["Lu", "1a", 0, 0, 0], ["Mn", "6i", 0.5, 0, 0.2467], ["Sn", "2c", "1/3", "2/3", 0], ["Sn", "2d", "1/3", "2/3", 0.5], ["Sn", "2e", 0, 0, 0.3365]], "relaxed_in": "r²SCAN", "starting_structure": "a calculated one from the Materials Project"}, "ground_state": {"method": "r²SCAN", "program": "our DFT code", "energy_above_hull_meV_per_atom": 1, "magnetic_order": "antiferromagnetic"}, "notes_on_the_results": {"notes": ["Within 1.5 eV of the Fermi level the density of states, per eV and atom and averaged over about 0.1 eV, is highest (0.80) at the upper end of that range. Within 1.5 eV of the Fermi level it is lowest (0.47) at +0.70 eV.", "The remaining notes are on the crystal's structure and ground state.", "In its magnetic order, a distortion strains the crystal by up to 0.6% and shifts atoms by up to 0.03 Å, which is averaged out in the structure that is given."]}, "run_times": {"this_property": ["Our DFT code, r²SCAN single point with density of states (26 atoms, 196 k-points, 1,152-point k-mesh for the density of states, spin-polarised): 15 min on 16 vCPUs (AMD EPYC)."]}}